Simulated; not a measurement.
{"material": "amorphous Sm₀.₉Si₀.₁O₁.₅₅ on 4H-SiC", "family": "amorphous insulators on GaN and silicon carbide", "design": {"channel": "4H-SiC", "host": "Sm", "guest": "Si", "share": 0.1, "nitrogen": 0}, "what": "one periodic stack of amorphous Sm₀.₉Si₀.₁O₁.₅₅ and 4H-SiC(0001), with two interfaces", "formula": "Sm32C120H24O68Si124", "method": "Quenched from the melt with the learned potential PET-MAD, and partly relaxed in r²SCAN (our DFT code) with the channel's inner planes held. The barriers use this stack's line-up, HSE06 edges for the channel, and dielectric-dependent PBE0 edges for the vibrating glass. The channel is two mirrored halves, whose backs are capped with hydrogen and face each other across a gap.", "check_against_measurements": {"summary": "Barriers for holes were compared with 18 photoemission values from three groups, mostly of simple oxides on GaN. A change of insulator within one group's values was 0.63 eV off, against 1.03 eV for predicting no change, but among the metal oxides alone it was hardly better than predicting no change. Barriers for electrons failed the same check (1.6 eV off, no better than no change), and oxynitrides, the interface's own dipole and the other properties are unchecked.", "properties": {"barrier for holes": {"bar": "missed, with an error in a change of 0.63 eV, where 0.5 was allowed and predicting no change gives 1.03", "least_change_taken_as_resolved": "0.65 eV"}}, "failed": {"barrier for electrons": "an error in a change of 1.63 eV, against a bar of 0.50 and 1.60 for predicting no change"}}, "caveats": ["The learned potential treated Sm as Y. DFT has Sm with its 4f shell in the core, so the edges leave out any 4f levels.", "The hybrid's gaps of these glasses can miss those of real films by about 2 eV either way. Silica's is 9.9 eV against a measured 8.9 (Afanas'ev and Stesmans, 2000), and MgO's barriers on GaN are 2.3 eV for holes and 0.1 for electrons, against a measured 1.2 and 2.8 (Supardan and colleagues, 2019)."], "caution": "Some of these results are doubtful; see the notes after them.", "quench_ps": 13.8, "barriers_ev": {"electrons": 0.093, "holes": 2.266}, "r2scan_gap_at_one_k_point_ev": 2.383, "largest_force_left_ev_angstrom": 0.055, "structure_from_learned_potential": {"lattice_angstrom": [[9.228, 5.328, 0.0], [-9.228, 5.328, 0.0], [0.0, 0.0, 44.869]], "sites_fractional": [["Si", 0.9965, 0.5057, 0.6097], ["Si", 0.1665, 0.8384, 0.6114], ["Si", 0.9941, 0.9999, 0.6111], ["Si", 0.1741, 0.3333, 0.6107], ["Si", 0.3297, 0.6663, 0.6126], ["Si", 0.3356, 0.171, 0.6102], ["Si", 0.5043, 0.5127, 0.6107], ["Si", 0.6643, 0.8419, 0.6112], ["Si", 0.4976, 0.0014, 0.6118], ["Si", 0.6637, 0.3376, 0.6119], ["Si", 0.8304, 0.6704, 0.6104], ["Si", 0.8409, 0.1767, 0.6126], ["C", 0.1659, 0.6713, 0.5973], ["C", 0.3333, 0.0028, 0.5971], ["C", 0.1655, 0.1644, 0.5966], ["C", 0.3348, 0.5042, 0.5968], ["C", 0.4951, 0.8345, 0.5974], ["C", 0.5002, 0.3401, 0.597], ["C", 0.6688, 0.6761, 0.5963], ["C", 0.8325, 0.0069, 0.5971], ["C", 0.6678, 0.1704, 0.5986], ["C", 0.8291, 0.5024, 0.5967], ["C", 0.9991, 0.835, 0.597], ["C", 0.0057, 0.3403, 0.5975], ["Si", 0.1669, 0.6677, 0.555], ["Si", 0.3332, 0.0001, 0.5548], ["Si", 0.1663, 0.166, 0.5547], ["Si", 0.3336, 0.501, 0.5549], ["Si", 0.4989, 0.8333, 0.5552], ["Si", 0.5001, 0.3347, 0.5549], ["Si", 0.667, 0.6684, 0.5546], ["Si", 0.8331, 0.0014, 0.555], ["Si", 0.6669, 0.1671, 0.5556], ["Si", 0.8321, 0.5001, 0.5546], ["Si", 0.9999, 0.8335, 0.5548], ["Si", 0.001, 0.3343, 0.5551], ["C", 0.1667, 0.5, 0.5407], ["C", 0.3333, 0.8333, 0.5407], ["C", 0.1667, 1.0, 0.5407], ["C", 0.3333, 0.3333, 0.5407], ["C", 0.5, 0.6667, 0.5407], ["C", 0.5, 0.1667, 0.5407], ["C", 0.6667, 0.5, 0.5407], ["C", 0.8333, 0.8333, 0.5407], ["C", 0.6667, 1.0, 0.5407], ["C", 0.8333, 0.3333, 0.5407], ["C", 0.0, 0.6667, 0.5407], ["C", 0.0, 0.1667, 0.5407], ["Si", 0.1667, 0.5, 0.4985], ["Si", 0.3333, 0.8333, 0.4985], ["Si", 0.1667, 1.0, 0.4985], ["Si", 0.3333, 0.3333, 0.4985], ["Si", 0.5, 0.6667, 0.4985], ["Si", 0.5, 0.1667, 0.4985], ["Si", 0.6667, 0.5, 0.4985], ["Si", 0.8333, 0.8333, 0.4985], ["Si", 0.6667, 1.0, 0.4985], ["Si", 0.8333, 0.3333, 0.4985], ["Si", 0.0, 0.6667, 0.4985], ["Si", 0.0, 0.1667, 0.4985], ["C", 0.1667, 0.6667, 0.4845], ["C", 0.3333, 0.0, 0.4845], ["C", 0.1667, 0.1667, 0.4845], ["C", 0.3333, 0.5, 0.4845], ["C", 0.5, 0.8333, 0.4845], ["C", 0.5, 0.3333, 0.4845], ["C", 0.6667, 0.6667, 0.4845], ["C", 0.8333, 0.0, 0.4845], ["C", 0.6667, 0.1667, 0.4845], ["C", 0.8333, 0.5, 0.4845], ["C", 0.0, 0.8333, 0.4845], ["C", 0.0, 0.3333, 0.4845], ["Si", 0.1667, 0.6667, 0.4424], ["Si", 0.3333, 0.0, 0.4424], ["Si", 0.1667, 0.1667, 0.4424], ["Si", 0.3333, 0.5, 0.4424], ["Si", 0.5, 0.8333, 0.4424], ["Si", 0.5, 0.3333, 0.4424], ["Si", 0.6667, 0.6667, 0.4424], ["Si", 0.8333, 0.0, 0.4424], ["Si", 0.6667, 0.1667, 0.4424], ["Si", 0.8333, 0.5, 0.4424], ["Si", 0.0, 0.8333, 0.4424], ["Si", 0.0, 0.3333, 0.4424], ["C", 1.0, 0.5, 0.4285], ["C", 0.1667, 0.8333, 0.4285], ["C", 0.0, 0.0, 0.4285], ["C", 0.1667, 0.3333, 0.4285], ["C", 0.3333, 0.6667, 0.4285], ["C", 0.3333, 0.1667, 0.4285], ["C", 0.5, 0.5, 0.4285], ["C", 0.6667, 0.8333, 0.4285], ["C", 0.5, 1.0, 0.4285], ["C", 0.6667, 0.3333, 0.4285], ["C", 0.8333, 0.6667, 0.4285], ["C", 0.8333, 0.1667, 0.4285], ["Si", 1.0, 0.5, 0.3863], ["Si", 0.1667, 0.8333, 0.3863], ["Si", 0.0, 0.0, 0.3863], ["Si", 0.1667, 0.3333, 0.3863], ["Si", 0.3333, 0.6667, 0.3863], ["Si", 0.3333, 0.1667, 0.3863], ["Si", 0.5, 0.5, 0.3863], ["Si", 0.6667, 0.8333, 0.3863], ["Si", 0.5, 1.0, 0.3863], ["Si", 0.6667, 0.3333, 0.3863], ["Si", 0.8333, 0.6667, 0.3863], ["Si", 0.8333, 0.1667, 0.3863], ["C", 0.1667, 0.6667, 0.3722], ["C", 0.3333, 0.0, 0.3722], ["C", 0.1667, 0.1667, 0.3722], ["C", 0.3333, 0.5, 0.3722], ["C", 0.5, 0.8333, 0.3722], ["C", 0.5, 0.3333, 0.3722], ["C", 0.6667, 0.6667, 0.3722], ["C", 0.8333, 0.0, 0.3722], ["C", 0.6667, 0.1667, 0.3722], ["C", 0.8333, 0.5, 0.3722], ["C", 0.0, 0.8333, 0.3722], ["C", 0.0, 0.3333, 0.3722], ["H", 0.1667, 0.6667, 0.3484], ["H", 0.3333, 0.0, 0.3484], ["H", 0.1667, 0.1667, 0.3484], ["H", 0.3333, 0.5, 0.3484], ["H", 0.5, 0.8333, 0.3484], ["H", 0.5, 0.3333, 0.3484], ["H", 0.6667, 0.6667, 0.3484], ["H", 0.8333, 0.0, 0.3484], ["H", 0.6667, 0.1667, 0.3484], ["H", 0.8333, 0.5, 0.3484], ["H", 0.0, 0.8333, 0.3484], ["H", 0.0, 0.3333, 0.3484], ["Si", 0.0058, 0.5022, 0.9996], ["Si", 0.1721, 0.8344, 0.0006], ["Si", 0.0033, 0.9968, 0.0006], ["Si", 0.1668, 0.3327, 0.0031], ["Si", 0.3332, 0.6653, 0.9988], ["Si", 0.3341, 0.1698, 0.9998], ["Si", 0.4964, 0.4989, 0.0021], ["Si", 0.6631, 0.8313, 0.9985], ["Si", 0.5027, 0.0009, 0.9972], ["Si", 0.6696, 0.3367, 0.0005], ["Si", 0.8341, 0.6643, 0.0005], ["Si", 0.8387, 0.1652, 0.9988], ["C", 0.1695, 0.6668, 0.0144], ["C", 0.3386, 0.0048, 0.0128], ["C", 0.1678, 0.1657, 0.0149], ["C", 0.3324, 0.5009, 0.0156], ["C", 0.4994, 0.8342, 0.013], ["C", 0.5021, 0.3337, 0.0144], ["C", 0.6669, 0.6663, 0.0131], ["C", 0.8331, 0.997, 0.0133], ["C", 0.6697, 0.1676, 0.012], ["C", 0.8364, 0.5, 0.014], ["C", 0.0008, 0.8295, 0.0142], ["C", 0.9999, 0.3329, 0.014], ["Si", 0.1673, 0.6666, 0.0561], ["Si", 0.3348, 0.0011, 0.0556], ["Si", 0.1669, 0.1662, 0.0566], ["Si", 0.3331, 0.5008, 0.0569], ["Si", 0.4997, 0.8338, 0.0554], ["Si", 0.5003, 0.333, 0.0564], ["Si", 0.667, 0.6672, 0.0559], ["Si", 0.8329, 0.9994, 0.0556], ["Si", 0.6669, 0.1664, 0.0553], ["Si", 0.8341, 0.5002, 0.0562], ["Si", 0.9998, 0.8322, 0.0562], ["Si", 0.9996, 0.3332, 0.0562], ["C", 0.1667, 0.5, 0.07], ["C", 0.3333, 0.8333, 0.07], ["C", 0.1667, 1.0, 0.07], ["C", 0.3333, 0.3333, 0.07], ["C", 0.5, 0.6667, 0.07], ["C", 0.5, 0.1667, 0.07], ["C", 0.6667, 0.5, 0.07], ["C", 0.8333, 0.8333, 0.07], ["C", 0.6667, 1.0, 0.07], ["C", 0.8333, 0.3333, 0.07], ["C", 0.0, 0.6667, 0.07], ["C", 0.0, 0.1667, 0.07], ["Si", 0.1667, 0.5, 0.1122], ["Si", 0.3333, 0.8333, 0.1122], ["Si", 0.1667, 1.0, 0.1122], ["Si", 0.3333, 0.3333, 0.1122], ["Si", 0.5, 0.6667, 0.1122], ["Si", 0.5, 0.1667, 0.1122], ["Si", 0.6667, 0.5, 0.1122], ["Si", 0.8333, 0.8333, 0.1122], ["Si", 0.6667, 1.0, 0.1122], ["Si", 0.8333, 0.3333, 0.1122], ["Si", 0.0, 0.6667, 0.1122], ["Si", 0.0, 0.1667, 0.1122], ["C", 0.1667, 0.6667, 0.1263], ["C", 0.3333, 0.0, 0.1263], ["C", 0.1667, 0.1667, 0.1263], ["C", 0.3333, 0.5, 0.1263], ["C", 0.5, 0.8333, 0.1263], ["C", 0.5, 0.3333, 0.1263], ["C", 0.6667, 0.6667, 0.1263], ["C", 0.8333, 0.0, 0.1263], ["C", 0.6667, 0.1667, 0.1263], ["C", 0.8333, 0.5, 0.1263], ["C", 0.0, 0.8333, 0.1263], ["C", 0.0, 0.3333, 0.1263], ["Si", 0.1667, 0.6667, 0.1684], ["Si", 0.3333, 0.0, 0.1684], ["Si", 0.1667, 0.1667, 0.1684], ["Si", 0.3333, 0.5, 0.1684], ["Si", 0.5, 0.8333, 0.1684], ["Si", 0.5, 0.3333, 0.1684], ["Si", 0.6667, 0.6667, 0.1684], ["Si", 0.8333, 0.0, 0.1684], ["Si", 0.6667, 0.1667, 0.1684], ["Si", 0.8333, 0.5, 0.1684], ["Si", 0.0, 0.8333, 0.1684], ["Si", 0.0, 0.3333, 0.1684], ["C", 1.0, 0.5, 0.1823], ["C", 0.1667, 0.8333, 0.1823], ["C", 0.0, 0.0, 0.1823], ["C", 0.1667, 0.3333, 0.1823], ["C", 0.3333, 0.6667, 0.1823], ["C", 0.3333, 0.1667, 0.1823], ["C", 0.5, 0.5, 0.1823], ["C", 0.6667, 0.8333, 0.1823], ["C", 0.5, 1.0, 0.1823], ["C", 0.6667, 0.3333, 0.1823], ["C", 0.8333, 0.6667, 0.1823], ["C", 0.8333, 0.1667, 0.1823], ["Si", 1.0, 0.5, 0.2245], ["Si", 0.1667, 0.8333, 0.2245], ["Si", 0.0, 0.0, 0.2245], ["Si", 0.1667, 0.3333, 0.2245], ["Si", 0.3333, 0.6667, 0.2245], ["Si", 0.3333, 0.1667, 0.2245], ["Si", 0.5, 0.5, 0.2245], ["Si", 0.6667, 0.8333, 0.2245], ["Si", 0.5, 1.0, 0.2245], ["Si", 0.6667, 0.3333, 0.2245], ["Si", 0.8333, 0.6667, 0.2245], ["Si", 0.8333, 0.1667, 0.2245], ["C", 0.1667, 0.6667, 0.2385], ["C", 0.3333, 0.0, 0.2385], ["C", 0.1667, 0.1667, 0.2385], ["C", 0.3333, 0.5, 0.2385], ["C", 0.5, 0.8333, 0.2385], ["C", 0.5, 0.3333, 0.2385], ["C", 0.6667, 0.6667, 0.2385], ["C", 0.8333, 0.0, 0.2385], ["C", 0.6667, 0.1667, 0.2385], ["C", 0.8333, 0.5, 0.2385], ["C", 0.0, 0.8333, 0.2385], ["C", 0.0, 0.3333, 0.2385], ["H", 0.1667, 0.6667, 0.2624], ["H", 0.3333, 0.0, 0.2624], ["H", 0.1667, 0.1667, 0.2624], ["H", 0.3333, 0.5, 0.2624], ["H", 0.5, 0.8333, 0.2624], ["H", 0.5, 0.3333, 0.2624], ["H", 0.6667, 0.6667, 0.2624], ["H", 0.8333, 0.0, 0.2624], ["H", 0.6667, 0.1667, 0.2624], ["H", 0.8333, 0.5, 0.2624], ["H", 0.0, 0.8333, 0.2624], ["H", 0.0, 0.3333, 0.2624], ["Sm", 0.8065, 0.8752, 0.7945], ["O", 0.0185, 0.347, 0.7161], ["Sm", 0.8305, 0.2566, 0.7952], ["O", 0.1733, 0.9158, 0.8953], ["O", 0.6608, 0.7755, 0.7584], ["Sm", 0.5043, 0.0919, 0.8547], ["Sm", 0.882, 0.1052, 0.863], ["O", 0.3347, 0.6588, 0.9626], ["O", 0.5218, 0.536, 0.6469], ["O", 0.0262, 0.4622, 0.7917], ["Sm", 0.9969, 0.6815, 0.6771], ["Sm", 0.173, 0.0682, 0.8156], ["O", 0.7527, 0.6543, 0.8107], ["O", 0.8502, 0.1633, 0.9622], ["Si", 0.3286, 0.3432, 0.9509], ["Sm", 0.0964, 0.426, 0.6711], ["O", 0.8272, 0.671, 0.6474], ["O", 0.186, 0.6526, 0.909], ["O", 0.5868, 0.9791, 0.7048], ["O", 0.2659, 0.2355, 0.7073], ["O", 0.7358, 0.8885, 0.8406], ["Sm", 0.1082, 0.4357, 0.9277], ["Sm", 0.4649, 0.8198, 0.9288], ["Sm", 0.392, 0.1626, 0.7386], ["O", 0.4386, 0.5435, 0.8045], ["O", 0.4912, 0.9996, 0.6487], ["Si", 0.3464, 0.8907, 0.7922], ["O", 0.0104, 0.9882, 0.9651], ["O", 0.3881, 0.2293, 0.8384], ["O", 0.0148, 0.5054, 0.9634], ["Sm", 0.2, 0.7483, 0.8644], ["O", 0.5964, 0.2768, 0.7097], ["Sm", 0.1999, 0.4324, 0.8112], ["Si", 0.7335, 0.4994, 0.9405], ["O", 0.1983, 0.7692, 0.7756], ["O", 0.9587, 0.8512, 0.7025], ["O", 0.6768, 0.3536, 0.9627], ["O", 0.9208, 0.2914, 0.8974], ["O", 0.6588, 0.8511, 0.6473], ["Sm", 0.081, 0.8621, 0.744], ["O", 0.4681, 0.8457, 0.7991], ["O", 0.0143, 0.9339, 0.8514], ["O", 0.2256, 0.4217, 0.7609], ["Sm", 0.1405, 0.5664, 0.7433], ["O", 0.344, 0.1748, 0.6469], ["O", 0.653, 0.8263, 0.9619], ["O", 0.1662, 0.8455, 0.649], ["Sm", 0.7023, 0.1852, 0.9296], ["O", 0.1487, 0.6333, 0.6973], ["Sm", 0.5628, 0.4277, 0.8096], ["O", 0.3856, 0.7121, 0.7328], ["O", 0.6154, 0.5646, 0.709], ["O", 0.7441, 0.1996, 0.8411], ["Sm", 0.7142, 0.4651, 0.7382], ["Sm", 0.8489, 0.9634, 0.9351], ["O", 0.6158, 0.5022, 0.9202], ["Sm", 0.826, 0.4066, 0.8714], ["O", 0.8601, 0.203, 0.6492], ["Sm", 0.0937, 0.2222, 0.7399], ["O", 0.191, 0.1045, 0.7652], ["O", 0.0239, 0.0815, 0.8979], ["O", 0.3137, 0.6552, 0.649], ["O", 0.3003, 0.3652, 0.9168], ["O", 0.9652, 0.6223, 0.8498], ["O", 0.8217, 0.0818, 0.7687], ["Sm", 0.736, 0.7626, 0.6782], ["Sm", 0.5814, 0.9244, 0.7501], ["O", 0.8539, 0.4985, 0.9181], ["O", 0.5045, 0.3828, 0.7608], ["O", 0.3336, 0.2005, 0.9631], ["O", 0.6881, 0.9927, 0.9095], ["Sm", 0.6717, 0.1637, 0.675], ["O", 0.5857, 0.228, 0.8931], ["O", 0.2482, 0.5973, 0.8432], ["O", 0.2637, 0.9564, 0.7105], ["O", 0.8277, 0.644, 0.9627], ["O", 0.002, 0.8628, 0.7895], ["O", 0.1804, 0.3356, 0.9659], ["O", 0.6525, 0.3361, 0.6487], ["Sm", 0.4656, 0.5692, 0.7511], ["O", 0.1892, 0.3245, 0.6467], ["O", 0.4384, 0.8763, 0.8727], ["O", 0.2954, 0.9357, 0.8234], ["Sm", 0.0464, 0.7276, 0.9311], ["O", 0.9846, 0.5134, 0.6464], ["Sm", 0.7738, 0.6959, 0.8597], ["Sm", 0.476, 0.3857, 0.8842], ["Sm", 0.4873, 0.7304, 0.8406], ["O", 0.1846, 0.8395, 0.9651], ["O", 0.745, 0.4022, 0.7862], ["Sm", 0.1611, 0.0425, 0.6753], ["O", 0.6665, 0.4533, 0.8544], ["O", 0.441, 0.0317, 0.7705], ["O", 0.5153, 0.0052, 0.96], ["O", 0.9804, 0.9872, 0.6472], ["O", 0.9005, 0.8079, 0.904], ["O", 0.9484, 0.6214, 0.7431], ["O", 0.4693, 0.4807, 0.9661], ["Si", 0.0433, 0.9465, 0.8872], ["Sm", 0.4865, 0.368, 0.6756], ["O", 0.0425, 0.2002, 0.8239], ["Sm", 0.9462, 0.6277, 0.7996], ["Sm", 0.3672, 0.8239, 0.6849], ["O", 0.5421, 0.6077, 0.8702]]}, "structure_after_r2scan": {"lattice_angstrom": [[9.228, 5.328, 0.0], [-9.228, 5.328, 0.0], [0.0, 0.0, 44.869]], "sites_fractional": [["Si", 0.9945, 0.5028, 0.6089], ["Si", 0.164, 0.8336, 0.6106], ["Si", 0.9906, 0.9962, 0.6098], ["Si", 0.1766, 0.3298, 0.61], ["Si", 0.3268, 0.6613, 0.6109], ["Si", 0.3333, 0.1651, 0.6091], ["Si", 0.5037, 0.5122, 0.6102], ["Si", 0.6626, 0.84, 0.6095], ["Si", 0.4953, 0.9971, 0.6109], ["Si", 0.6635, 0.334, 0.6117], ["Si", 0.8279, 0.668, 0.61], ["Si", 0.8407, 0.1728, 0.6111], ["C", 0.1637, 0.6678, 0.5965], ["C", 0.3316, 0.9985, 0.5963], ["C", 0.1638, 0.1604, 0.5959], ["C", 0.3342, 0.501, 0.596], ["C", 0.4925, 0.831, 0.5964], ["C", 0.4992, 0.3377, 0.5973], ["C", 0.6677, 0.6742, 0.5956], ["C", 0.8311, 0.0044, 0.5957], ["C", 0.6668, 0.1671, 0.5983], ["C", 0.8272, 0.4998, 0.5963], ["C", 0.9974, 0.8322, 0.5966], ["C", 0.0067, 0.3385, 0.5973], ["Si", 0.1665, 0.6673, 0.5546], ["Si", 0.3327, 0.999, 0.5545], ["Si", 0.1659, 0.1652, 0.5543], ["Si", 0.3336, 0.5004, 0.5544], ["Si", 0.4982, 0.8326, 0.5547], ["Si", 0.5001, 0.3345, 0.5549], ["Si", 0.6669, 0.668, 0.5543], ["Si", 0.8329, 0.001, 0.5543], ["Si", 0.6667, 0.1664, 0.5553], ["Si", 0.8317, 0.4998, 0.5545], ["Si", 0.9996, 0.833, 0.5546], ["Si", 0.0017, 0.3342, 0.5549], ["C", 0.1667, 0.5, 0.5407], ["C", 0.3333, 0.8333, 0.5407], ["C", 0.1667, 1.0, 0.5407], ["C", 0.3333, 0.3333, 0.5407], ["C", 0.5, 0.6667, 0.5407], ["C", 0.5, 0.1667, 0.5407], ["C", 0.6667, 0.5, 0.5407], ["C", 0.8333, 0.8333, 0.5407], ["C", 0.6667, 1.0, 0.5407], ["C", 0.8333, 0.3333, 0.5407], ["C", 0.0, 0.6667, 0.5407], ["C", 0.0, 0.1667, 0.5407], ["Si", 0.1667, 0.5, 0.4985], ["Si", 0.3333, 0.8333, 0.4985], ["Si", 0.1667, 1.0, 0.4985], ["Si", 0.3333, 0.3333, 0.4985], ["Si", 0.5, 0.6667, 0.4985], ["Si", 0.5, 0.1667, 0.4985], ["Si", 0.6667, 0.5, 0.4985], ["Si", 0.8333, 0.8333, 0.4985], ["Si", 0.6667, 1.0, 0.4985], ["Si", 0.8333, 0.3333, 0.4985], ["Si", 0.0, 0.6667, 0.4985], ["Si", 0.0, 0.1667, 0.4985], ["C", 0.1667, 0.6667, 0.4845], ["C", 0.3333, 0.0, 0.4845], ["C", 0.1667, 0.1667, 0.4845], ["C", 0.3333, 0.5, 0.4845], ["C", 0.5, 0.8333, 0.4845], ["C", 0.5, 0.3333, 0.4845], ["C", 0.6667, 0.6667, 0.4845], ["C", 0.8333, 0.0, 0.4845], ["C", 0.6667, 0.1667, 0.4845], ["C", 0.8333, 0.5, 0.4845], ["C", 0.0, 0.8333, 0.4845], ["C", 0.0, 0.3333, 0.4845], ["Si", 0.1667, 0.6667, 0.4424], ["Si", 0.3333, 0.0, 0.4424], ["Si", 0.1667, 0.1667, 0.4424], ["Si", 0.3333, 0.5, 0.4424], ["Si", 0.5, 0.8333, 0.4424], ["Si", 0.5, 0.3333, 0.4424], ["Si", 0.6667, 0.6667, 0.4424], ["Si", 0.8333, 0.0, 0.4424], ["Si", 0.6667, 0.1667, 0.4424], ["Si", 0.8333, 0.5, 0.4424], ["Si", 0.0, 0.8333, 0.4424], ["Si", 0.0, 0.3333, 0.4424], ["C", 1.0, 0.5, 0.4285], ["C", 0.1667, 0.8333, 0.4285], ["C", 0.0, 0.0, 0.4285], ["C", 0.1667, 0.3333, 0.4285], ["C", 0.3333, 0.6667, 0.4285], ["C", 0.3333, 0.1667, 0.4285], ["C", 0.5, 0.5, 0.4285], ["C", 0.6667, 0.8333, 0.4285], ["C", 0.5, 1.0, 0.4285], ["C", 0.6667, 0.3333, 0.4285], ["C", 0.8333, 0.6667, 0.4285], ["C", 0.8333, 0.1667, 0.4285], ["Si", 1.0, 0.5, 0.3863], ["Si", 0.1667, 0.8333, 0.3863], ["Si", 0.0, 0.0, 0.3863], ["Si", 0.1667, 0.3333, 0.3863], ["Si", 0.3333, 0.6667, 0.3863], ["Si", 0.3333, 0.1667, 0.3863], ["Si", 0.5, 0.5, 0.3863], ["Si", 0.6667, 0.8333, 0.3863], ["Si", 0.5, 1.0, 0.3863], ["Si", 0.6667, 0.3333, 0.3863], ["Si", 0.8333, 0.6667, 0.3863], ["Si", 0.8333, 0.1667, 0.3863], ["C", 0.1667, 0.6667, 0.3722], ["C", 0.3333, 0.0, 0.3722], ["C", 0.1667, 0.1667, 0.3722], ["C", 0.3333, 0.5, 0.3722], ["C", 0.5, 0.8333, 0.3722], ["C", 0.5, 0.3333, 0.3722], ["C", 0.6667, 0.6667, 0.3722], ["C", 0.8333, 0.0, 0.3722], ["C", 0.6667, 0.1667, 0.3722], ["C", 0.8333, 0.5, 0.3722], ["C", 0.0, 0.8333, 0.3722], ["C", 0.0, 0.3333, 0.3722], ["H", 0.1667, 0.6667, 0.3484], ["H", 0.3333, 0.0, 0.3484], ["H", 0.1667, 0.1667, 0.3484], ["H", 0.3333, 0.5, 0.3484], ["H", 0.5, 0.8333, 0.3484], ["H", 0.5, 0.3333, 0.3484], ["H", 0.6667, 0.6667, 0.3484], ["H", 0.8333, 0.0, 0.3484], ["H", 0.6667, 0.1667, 0.3484], ["H", 0.8333, 0.5, 0.3484], ["H", 0.0, 0.8333, 0.3484], ["H", 0.0, 0.3333, 0.3484], ["Si", 0.0038, 0.5015, 0.0004], ["Si", 0.1762, 0.8341, 0.0008], ["Si", 0.0062, 0.9952, 0.0009], ["Si", 0.1668, 0.3311, 0.0046], ["Si", 0.3313, 0.6614, 0.9993], ["Si", 0.3337, 0.1682, 0.0006], ["Si", 0.4967, 0.4976, 0.0025], ["Si", 0.6604, 0.8289, 0.9991], ["Si", 0.5028, 0.0011, 0.9984], ["Si", 0.6669, 0.3367, 0.0008], ["Si", 0.8316, 0.6621, 0.0007], ["Si", 0.8402, 0.1657, 0.9997], ["C", 0.1689, 0.6653, 0.0148], ["C", 0.3388, 0.0047, 0.0137], ["C", 0.1674, 0.164, 0.0157], ["C", 0.3332, 0.4994, 0.0161], ["C", 0.4976, 0.8325, 0.0134], ["C", 0.501, 0.3326, 0.015], ["C", 0.6661, 0.6652, 0.0135], ["C", 0.8339, 0.9955, 0.0131], ["C", 0.6707, 0.1687, 0.0122], ["C", 0.8344, 0.4989, 0.0142], ["C", 0.0016, 0.8267, 0.014], ["C", 0.0006, 0.3332, 0.0147], ["Si", 0.1672, 0.6663, 0.0562], ["Si", 0.3347, 0.0012, 0.0559], ["Si", 0.1668, 0.1657, 0.057], ["Si", 0.3334, 0.5007, 0.0571], ["Si", 0.4991, 0.8332, 0.0556], ["Si", 0.5, 0.3327, 0.0567], ["Si", 0.6667, 0.6668, 0.0561], ["Si", 0.833, 0.9989, 0.0556], ["Si", 0.6672, 0.1669, 0.0555], ["Si", 0.8338, 0.5, 0.0563], ["Si", 0.9999, 0.8314, 0.0561], ["Si", 0.9997, 0.3334, 0.0566], ["C", 0.1667, 0.5, 0.07], ["C", 0.3333, 0.8333, 0.07], ["C", 0.1667, 1.0, 0.07], ["C", 0.3333, 0.3333, 0.07], ["C", 0.5, 0.6667, 0.07], ["C", 0.5, 0.1667, 0.07], ["C", 0.6667, 0.5, 0.07], ["C", 0.8333, 0.8333, 0.07], ["C", 0.6667, 1.0, 0.07], ["C", 0.8333, 0.3333, 0.07], ["C", 0.0, 0.6667, 0.07], ["C", 0.0, 0.1667, 0.07], ["Si", 0.1667, 0.5, 0.1122], ["Si", 0.3333, 0.8333, 0.1122], ["Si", 0.1667, 1.0, 0.1122], ["Si", 0.3333, 0.3333, 0.1122], ["Si", 0.5, 0.6667, 0.1122], ["Si", 0.5, 0.1667, 0.1122], ["Si", 0.6667, 0.5, 0.1122], ["Si", 0.8333, 0.8333, 0.1122], ["Si", 0.6667, 1.0, 0.1122], ["Si", 0.8333, 0.3333, 0.1122], ["Si", 0.0, 0.6667, 0.1122], ["Si", 0.0, 0.1667, 0.1122], ["C", 0.1667, 0.6667, 0.1263], ["C", 0.3333, 0.0, 0.1263], ["C", 0.1667, 0.1667, 0.1263], ["C", 0.3333, 0.5, 0.1263], ["C", 0.5, 0.8333, 0.1263], ["C", 0.5, 0.3333, 0.1263], ["C", 0.6667, 0.6667, 0.1263], ["C", 0.8333, 0.0, 0.1263], ["C", 0.6667, 0.1667, 0.1263], ["C", 0.8333, 0.5, 0.1263], ["C", 0.0, 0.8333, 0.1263], ["C", 0.0, 0.3333, 0.1263], ["Si", 0.1667, 0.6667, 0.1684], ["Si", 0.3333, 0.0, 0.1684], ["Si", 0.1667, 0.1667, 0.1684], ["Si", 0.3333, 0.5, 0.1684], ["Si", 0.5, 0.8333, 0.1684], ["Si", 0.5, 0.3333, 0.1684], ["Si", 0.6667, 0.6667, 0.1684], ["Si", 0.8333, 0.0, 0.1684], ["Si", 0.6667, 0.1667, 0.1684], ["Si", 0.8333, 0.5, 0.1684], ["Si", 0.0, 0.8333, 0.1684], ["Si", 0.0, 0.3333, 0.1684], ["C", 1.0, 0.5, 0.1823], ["C", 0.1667, 0.8333, 0.1823], ["C", 0.0, 0.0, 0.1823], ["C", 0.1667, 0.3333, 0.1823], ["C", 0.3333, 0.6667, 0.1823], ["C", 0.3333, 0.1667, 0.1823], ["C", 0.5, 0.5, 0.1823], ["C", 0.6667, 0.8333, 0.1823], ["C", 0.5, 1.0, 0.1823], ["C", 0.6667, 0.3333, 0.1823], ["C", 0.8333, 0.6667, 0.1823], ["C", 0.8333, 0.1667, 0.1823], ["Si", 1.0, 0.5, 0.2245], ["Si", 0.1667, 0.8333, 0.2245], ["Si", 0.0, 0.0, 0.2245], ["Si", 0.1667, 0.3333, 0.2245], ["Si", 0.3333, 0.6667, 0.2245], ["Si", 0.3333, 0.1667, 0.2245], ["Si", 0.5, 0.5, 0.2245], ["Si", 0.6667, 0.8333, 0.2245], ["Si", 0.5, 1.0, 0.2245], ["Si", 0.6667, 0.3333, 0.2245], ["Si", 0.8333, 0.6667, 0.2245], ["Si", 0.8333, 0.1667, 0.2245], ["C", 0.1667, 0.6667, 0.2385], ["C", 0.3333, 0.0, 0.2385], ["C", 0.1667, 0.1667, 0.2385], ["C", 0.3333, 0.5, 0.2385], ["C", 0.5, 0.8333, 0.2385], ["C", 0.5, 0.3333, 0.2385], ["C", 0.6667, 0.6667, 0.2385], ["C", 0.8333, 0.0, 0.2385], ["C", 0.6667, 0.1667, 0.2385], ["C", 0.8333, 0.5, 0.2385], ["C", 0.0, 0.8333, 0.2385], ["C", 0.0, 0.3333, 0.2385], ["H", 0.1667, 0.6667, 0.2624], ["H", 0.3333, 0.0, 0.2624], ["H", 0.1667, 0.1667, 0.2624], ["H", 0.3333, 0.5, 0.2624], ["H", 0.5, 0.8333, 0.2624], ["H", 0.5, 0.3333, 0.2624], ["H", 0.6667, 0.6667, 0.2624], ["H", 0.8333, 0.0, 0.2624], ["H", 0.6667, 0.1667, 0.2624], ["H", 0.8333, 0.5, 0.2624], ["H", 0.0, 0.8333, 0.2624], ["H", 0.0, 0.3333, 0.2624], ["Sm", 0.7861, 0.8523, 0.7984], ["O", 0.9725, 0.3168, 0.7151], ["Sm", 0.8066, 0.2238, 0.7945], ["O", 0.1723, 0.9127, 0.8957], ["O", 0.6451, 0.7451, 0.7599], ["Sm", 0.4985, 0.0733, 0.8551], ["Sm", 0.8583, 0.0688, 0.8658], ["O", 0.3268, 0.6454, 0.9633], ["O", 0.5214, 0.5403, 0.6464], ["O", 0.004, 0.4348, 0.7944], ["Sm", 0.9832, 0.6693, 0.6776], ["Sm", 0.1528, 0.0444, 0.816], ["O", 0.7349, 0.6302, 0.8147], ["O", 0.8581, 0.167, 0.9632], ["Si", 0.3273, 0.3396, 0.9528], ["Sm", 0.0808, 0.4019, 0.6698], ["O", 0.8194, 0.6685, 0.6468], ["O", 0.1821, 0.6487, 0.9105], ["O", 0.6025, 0.9343, 0.7007], ["O", 0.2512, 0.225, 0.7073], ["O", 0.7069, 0.8454, 0.8466], ["Sm", 0.1079, 0.4275, 0.9293], ["Sm", 0.4474, 0.8219, 0.9296], ["Sm", 0.3748, 0.1424, 0.7385], ["O", 0.411, 0.5219, 0.802], ["O", 0.486, 0.9926, 0.6476], ["Si", 0.3383, 0.8707, 0.7927], ["O", 0.0233, 0.9847, 0.9656], ["O", 0.3634, 0.2008, 0.8406], ["O", 0.0072, 0.5055, 0.9642], ["Sm", 0.1881, 0.7392, 0.8647], ["O", 0.5838, 0.2469, 0.7095], ["Sm", 0.1738, 0.3931, 0.8123], ["Si", 0.7238, 0.498, 0.9398], ["O", 0.1896, 0.7504, 0.7764], ["O", 0.9423, 0.8531, 0.7033], ["O", 0.6642, 0.356, 0.963], ["O", 0.9171, 0.2732, 0.8998], ["O", 0.6548, 0.8562, 0.645], ["Sm", 0.0623, 0.8459, 0.744], ["O", 0.4593, 0.8256, 0.8003], ["O", 0.9932, 0.9129, 0.8534], ["O", 0.1908, 0.3854, 0.7603], ["Sm", 0.1236, 0.5461, 0.7433], ["O", 0.3399, 0.1584, 0.6454], ["O", 0.6457, 0.8211, 0.9628], ["O", 0.1601, 0.834, 0.6482], ["Sm", 0.7026, 0.1906, 0.9311], ["O", 0.1374, 0.6096, 0.6961], ["Sm", 0.5399, 0.4072, 0.8132], ["O", 0.3704, 0.6915, 0.7316], ["O", 0.5999, 0.5427, 0.7093], ["O", 0.7376, 0.1742, 0.8422], ["Sm", 0.7005, 0.4404, 0.7382], ["Sm", 0.8491, 0.9635, 0.9376], ["O", 0.621, 0.5136, 0.9163], ["Sm", 0.8455, 0.395, 0.8696], ["O", 0.8654, 0.1971, 0.6476], ["Sm", 0.0471, 0.1808, 0.7385], ["O", 0.1695, 0.0822, 0.7654], ["O", 0.0342, 0.0803, 0.8987], ["O", 0.3057, 0.641, 0.647], ["O", 0.2971, 0.3625, 0.9191], ["O", 0.9502, 0.6177, 0.8516], ["O", 0.8141, 0.0567, 0.7653], ["Sm", 0.7136, 0.76, 0.6792], ["Sm", 0.5718, 0.9002, 0.7485], ["O", 0.8389, 0.4804, 0.9181], ["O", 0.489, 0.3565, 0.7624], ["O", 0.3341, 0.1972, 0.9638], ["O", 0.6846, 0.988, 0.9088], ["Sm", 0.6748, 0.1445, 0.6753], ["O", 0.5411, 0.1809, 0.8978], ["O", 0.2105, 0.5567, 0.8465], ["O", 0.2479, 0.9309, 0.7095], ["O", 0.8181, 0.6407, 0.9625], ["O", 0.9821, 0.8374, 0.7908], ["O", 0.1802, 0.3297, 0.9678], ["O", 0.6544, 0.3288, 0.6485], ["Sm", 0.4409, 0.5355, 0.7499], ["O", 0.2003, 0.3179, 0.6458], ["O", 0.4292, 0.8515, 0.8741], ["O", 0.2857, 0.9147, 0.8236], ["Sm", 0.043, 0.7244, 0.934], ["O", 0.9788, 0.5067, 0.6453], ["Sm", 0.7495, 0.6554, 0.8663], ["Sm", 0.4453, 0.33, 0.8868], ["Sm", 0.4606, 0.693, 0.8415], ["O", 0.2056, 0.8418, 0.9656], ["O", 0.7274, 0.3804, 0.7874], ["Sm", 0.1505, 0.034, 0.674], ["O", 0.6535, 0.3978, 0.8566], ["O", 0.4337, 0.0116, 0.7711], ["O", 0.5171, 0.0099, 0.9617], ["O", 0.969, 0.9828, 0.6457], ["O", 0.8982, 0.8051, 0.9065], ["O", 0.9364, 0.6031, 0.7424], ["O", 0.4727, 0.478, 0.9662], ["Si", 0.0385, 0.9375, 0.8884], ["Sm", 0.4776, 0.3573, 0.6735], ["O", 0.0001, 0.1534, 0.8211], ["Sm", 0.9281, 0.6052, 0.8008], ["Sm", 0.3579, 0.8055, 0.6825], ["O", 0.503, 0.5293, 0.8609]]}, "definitions": "The barrier for holes is the channel's valence edge less the insulator's, and that for electrons is the insulator's conduction edge less the channel's. By our own rule, the glass's valence edge passes over one filled level for every 20 anions, which in oxides usually puts it 0.2 to 0.7 eV under the highest, and with nitrogen can put it further. Its conduction edge passes over up to as many empty levels that are spread over fewer than ten atoms.", "notes_on_the_results": {"known_limit": "Against 12 measured cases on GaN and SiC, ten of this method's conduction edges were within about 0.8 eV, as often high as low. MgO's was about 3 eV too low, and that of an oxide of Al and Ti 1.5 eV too high. So a change in the barrier for electrons between insulators was no better than predicting none. Where our DFT code holds a lanthanide's 4f shell in the core, it uses pslibrary's PAW files with an added f projector. That projector was set by agreement with VASP, so a repeat in VASP isn't wholly independent. "}, "run_times": ["r²SCAN and HSE06 on the channel's crystal in our DFT code (8 atoms): 8 s on 16 vCPUs (Intel Xeon).", "melt, quench and vibrations of the glass with PET-MAD, 6 runs (97 atoms): 747 to 2,359 s each on 4 vCPUs (AMD EPYC, Intel Xeon).", "r²SCAN relaxation of the glass in our DFT code, 6 runs (97 atoms): 131 to 551 s each on 16 vCPUs (AMD EPYC, Intel Xeon).", "levels of the glass in our DFT code, once with HSE06 and twice with dielectric-dependent PBE0, 6 runs (97 atoms): 190 to 382 s each on 16 vCPUs (AMD EPYC).", "melt and quench of the insulator on the channel with PET-MAD, 10 runs (272 atoms): 1,001 to 2,821 s each on 16 vCPUs (AMD EPYC).", "r²SCAN relaxation of the stack in our DFT code, 10 runs (368 atoms): 219 to 696 s each on 16 vCPUs (AMD EPYC, Intel Xeon)."]}